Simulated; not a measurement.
{"formula": "LaSiBO5", "space_group": "P3_1", "property": "relaxed structure and formation energy", "method": {"name": "r²SCAN", "program": "dft", "known_error": "On oxides and halides in our tests, it missed measured formation enthalpies by 0.07 eV per atom and volumes by 1% on average. Its competing phases and elements may have used any of our builds. Put on one zero, their energies agreed within 0.13 meV per atom in nine of ten, but about one magnetic run in fifty ended in another state."}, "notes": ["A learned potential took the relaxation's first steps, and DFT finished it. No distortion of lower symmetry was looked for, except any that an order of spins or orbitals brings, so the crystal may be unstable against one.", "The hull is built from a list of measured and predicted phases of these elements, in the same method. Most of those were relaxed by a learned potential and then loosely by DFT, which in a few left the potential's cell as it was.", "A label such as O1 counts that element's sites, in the structure's order.", "The gap in r²SCAN is typically 20 to 30% too narrow, by our tests."], "structure": {"cell": {"a": 6.89, "c": 6.738}, "sites": [["La", "3a", -0.0008, 0.4094, 0], ["Si", "3a", 0.4155, 0.002, 0.1683], ["B", "3a", 0.0122, 0.8989, 0.979], ["O", "3a", 0.0524, 0.0011, 0.7851], ["O", "3a", 0.1348, 0.6068, 0.6611], ["O", "3a", 0.1532, 0.3465, 0.361], ["O", "3a", 0.3324, 0.1414, 0.3136], ["O", "3a", 0.5458, 0.3987, 0.6716]], "relaxed_in": "r²SCAN", "before_relaxation": {"source": "a calculated one from the Materials Project", "space_group": "P3_1", "cell": {"a": 6.924, "c": 6.8}, "sites": [["La", "3a", 0.0003, 0.4076, 0], ["Si", "3a", 0.4157, 0, 0.1672], ["B", "3a", 0.0103, 0.8975, 0.9802], ["O", "3a", 0.0514, 0.0064, 0.79], ["O", "3a", 0.1399, 0.6067, 0.6615], ["O", "3a", 0.1538, 0.3462, 0.3587], ["O", "3a", 0.3358, 0.1444, 0.3111], ["O", "3a", 0.5385, 0.3964, 0.6697]]}}, "values": {"formation_energy_eV_per_atom": -3.249, "energy_above_hull_meV_per_atom": 0, "cohesive_energy_eV_per_atom": 6.87, "band_gap_eV": 5.19, "gap_is_direct": false, "least_direct_gap_eV": 5.22, "density_g_per_cm3": 4.64, "volume_Å3_per_atom": 11.54, "magnetic_order": "none", "dimensions_of_bonding": 3, "is_polar": true, "nearest_neighbours_Å": {"B–O": 1.44, "Si–O": 1.6, "La–O": 2.41}, "neighbours": {"La": "9 O at 2.41 to 2.77 Å [1 more O at 3.34 Å]", "Si": "4 O (2 at 1.60 and 2 at 1.66 Å) [SiO₄ tetrahedron, angles 102 to 118°]", "B": "4 O at 1.44 to 1.51 Å", "O1": "2 B at 1.44 and 1.45 Å (127° apart) and 1 La at 2.59 Å", "O2 and O5": "1 Si at 1.60 Å and 2 La at 2.41 to 2.58 Å", "O3 and O4": "1 B at 1.50 to 1.51 Å, 1 Si at 1.66 Å (B–O–Si 125 to 126°) and 2 La at 2.62 to 2.77 Å"}, "shortest_distances_of_other_pairs_Å": {"La–Si": 3.36}, "lowest_mixture_of_other_formulas": [{"formula": "La3Si2O7(BO3)", "space_group": "Pbca", "share_of_atoms": 0.526, "formation_energy_eV_per_atom": -3.447, "structure_is_from": "the Materials Project"}, {"formula": "La4B14O27", "space_group": "C2/c", "share_of_atoms": 0.296, "formation_energy_eV_per_atom": -2.945, "structure_is_from": "the Materials Project"}, {"formula": "SiO2", "space_group": "P3_221", "share_of_atoms": 0.178, "formation_energy_eV_per_atom": -3.021, "structure_is_from": "the Materials Project"}], "energy_above_that_mixture_meV_per_atom": -25}, "measured": ["Measured at an unlisted temperature: a = 6.815 Å and c = 6.758 Å (Kristallografiya 38, 61, 1993; COD 1511205). The relaxed volume is 1.9% larger. In the measured cell, the relaxed fractional coordinates put the farthest atom 0.41 Å from its measured place.", "Measured: volume 11.33 Å³/atom (diffraction)."], "notes_on_the_results": {"notes": ["Through its 9 O, La shares edges with 4 La, 2 Si and 2 B, and corners with 4 Si and 2 B. Through its 4 O, Si shares edges with 2 La, and corners with 4 La and 2 B. Through its 4 O, B shares edges with 2 La, and corners with 2 La, 2 Si and 2 B (B–O–B 127°).", "The formation energy is relative to double hcp La, diamond Si, α-rhombohedral B and O₂ molecules.", "Another structure of this formula, one from the Materials Project in space group P3_121, lies 1 meV per atom above the crystal, which counts as a tie, and has nearly the same volume.", "The relaxed crystal is itself among the listed phases, one from the Materials Project, and the Materials Project or the COD lists a sample in its space group.", "No moments survive from a start with parallel spins.", "The band gap is indirect, from Γ to a point near k = (0, 0, 0.3). At their nearest, the two edges' k-points lie 0.28 Å⁻¹ apart. The least direct gap lies at Γ. Here k is in the reciprocal axes of the conventional cell."]}, "run_times": {"relaxation_and_ground_state": ["The learned potential PET-MAD, first guess at the structure, which DFT may not use (24 atoms): 21 s on 4 vCPUs (AMD EPYC).", "r²SCAN single point, 2 runs (24 atoms): 11 s (150 k-points) and 19 s (4×4×4 k-mesh, spin-polarised) on 16 vCPUs (AMD EPYC).", "r²SCAN relaxation (24 atoms, 4×4×4 k-mesh, 6 steps): 19 s on 16 vCPUs (AMD EPYC).", "r²SCAN single point with band energies, 2 runs (24 atoms, 4×4×4 k-mesh, bands at 49 k-points): 10 to 17 s each on 16 vCPUs (AMD EPYC).", "Together these used 22 vCPU-minutes."]}}